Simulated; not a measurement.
{"material": "amorphous SiO₂/largely crystalline HfO₂ with an oxide layer of 50% Be and 50% Ra", "family": "dipole layers between amorphous silica and largely crystalline hafnia", "design": {"dopant": "Ra", "codopant": "Be", "share": 50}, "added_cations_1e14_per_cm2": {"Be": 3.63, "Ra": 3.63}, "method": "Learned potentials made this structure. NEP89 quenched the two films, and PET-MAD relaxed them, and then, with every mass set to 25 u, melted the middle of the stack at 5000 K, held it at 3200 K for 4.5 ps, cooled it to 1400 K in 9 ps and then to 100 K, and relaxed it. r²SCAN at 500 eV (PAW, Γ point, dipole correction) then relaxed it for up to 12 steps, towards 0.12 eV/Å. Atoms tagged 0 stayed where the potentials put them, and those tagged 2 moved as one body. The undoped stacks' and crystalline oxides' values were calculated beforehand in the DFT code, with the same PAW files. A threshold shift is the vacuum step of a blank, which is the same stack with a layer of HfO₂, less this stack's.", "check_against_measurements": "This method missed its check: for six elements, differences between mean shifts were 0.32 V off, where 0.25 was allowed and predicting no change gives 0.44. That supports a large change's direction, and not its size. The other quantities are unchecked. No measured shift was compared for Be. No measured shift was compared for Ra.", "limits": "There is no silicon channel, gate metal or fixed charge, and the layer was put at the interface by hand. The potentials have no explicit long-range electrostatics. PET-MAD's energies favour large dipoles more than r²SCAN's do, so it probably exaggerates differences between layers. The slab's free faces can set its gap. The melt's height is fixed by an assumed volume for each oxide, which the added thickness mostly repeats.", "note": "This is one small glass. Its step scatters from glass to glass by 0.6 to 1.2 V, depending on the layer, so only the mean of many is a prediction. A state's shares are as the DFT code divides it among the atoms, and another division would give other shares.", "zero_of_the_shifts": "The blank only adds HfO₂ to HfO₂, which should shift nothing, yet its vacuum step lies 0.26 ± 0.05 V from that of the stack with no layer, for an unknown cause. So the zero of these shifts is unsure by about that much, and those from the blank were mostly more negative than the measured ones.", "threshold_shift_of_all_cells_V": {"mean": -0.628, "standard_error": 0.077, "cells": 128, "mean_from_the_stack_with_no_layer": -0.363}, "r2SCAN": {"vacuum_step_hafnia_less_silica_eV": -0.857, "slab_gap_eV": 3.705, "highest_filled_state_shares": {"O": 0.92, "Si": 0.0, "Hf": 0.04, "Ra": 0.03, "Be": 0.0}, "lowest_empty_state_shares": {"O": 0.57, "Si": 0.3, "Hf": 0.07, "Ra": 0.05, "Be": 0.01}, "threshold_shift_V": -0.314, "largest_force_left_eV_per_angstrom": 0.117, "dopants": {"Be": {"effective_coordination_number": 3.18, "oxygen_bond_angstrom": 1.554, "share_of_its_oxygens_on_Si": 0.46, "share_of_its_oxygens_on_Hf": 0.54}, "Ra": {"effective_coordination_number": 5.3, "oxygen_bond_angstrom": 2.776, "share_of_its_oxygens_on_Si": 0.55, "share_of_its_oxygens_on_Hf": 0.5}}, "Si_O_Si_bridges": 42, "oxygens_on_one_Si": 11, "O_O_bonds": 0}, "structure_from_the_learned_potentials": {"cell_angstrom": [10.5, 10.5, 29.0], "elements": "O O O O O Si Si O O O O O O O Si O O Si O O O Si Si Si Si O O Si O O O Si O Si O O O O O O O Si O O O Si O Si O O Si Si O O Si O Si O O Si Si O O O Si O Si O O Si O Si Hf Hf Hf Hf Hf O O O O Hf O O Hf O Hf Hf Hf O O O O Hf O Hf O O O O O O O O O O O O O O O Hf Hf O Hf O Hf O O O Hf O Hf O O O O Hf O Hf O Hf Hf Hf O O O O O O O O O Hf O Ra O Ra Be Be O O O Ra Ra O O Be O Be", "tags": "1110111100111110000111101000101100000110110110000100000100101100011000012121212121222121221112221112222122112112122122121111221111112122122122111111111111111111", "positions_angstrom": [[0.159, 8.194, 12.439], [2.4, 8.285, 10.951], [2.074, 4.648, 10.204], [6.349, 4.383, 5.903], [6.906, 8.97, 9.482], [1.694, 7.758, 12.35], [1.669, 4.695, 11.765], [6.304, 6.871, 12.252], [3.03, 7.819, 6.256], [0.044, 4.913, 8.634], [7.634, 0.652, 10.781], [8.19, 8.948, 12.026], [5.715, 9.475, 11.848], [5.247, 4.864, 11.153], [1.299, 0.812, 10.781], [4.617, 9.996, 6.424], [5.6, 1.878, 5.91], [1.66, 4.864, 8.69], [2.139, 3.711, 7.658], [1.852, 6.157, 12.418], [8.332, 2.804, 12.193], [3.559, 8.309, 14.921], [2.485, 9.082, 9.524], [7.954, 4.515, 6.168], [6.538, 5.87, 11.009], [3.749, 8.804, 8.605], [10.024, 2.492, 7.589], [2.183, 3.877, 6.037], [6.749, 2.885, 9.909], [4.959, 3.397, 7.983], [8.687, 4.865, 13.806], [8.927, 4.341, 12.323], [3.728, 3.622, 5.607], [8.817, 10.15, 6.304], [9.662, 0.844, 5.572], [1.021, 2.878, 5.442], [1.15, 9.013, 8.602], [2.427, 8.335, 13.681], [6.461, 6.46, 9.501], [2.187, 6.271, 8.095], [0.108, 4.294, 12.063], [4.479, 3.564, 11.731], [5.723, 0.973, 8.382], [9.605, 8.39, 9.982], [2.584, 0.161, 10.066], [6.803, 7.678, 8.455], [1.872, 5.429, 5.628], [10.202, 9.527, 9.086], [5.679, 7.827, 7.286], [5.225, 2.893, 12.964], [5.149, 3.364, 6.355], [10.038, 2.383, 5.962], [9.385, 9.998, 7.805], [8.171, 4.303, 7.783], [5.798, 0.552, 6.8], [4.319, 2.484, 10.428], [9.48, 3.697, 8.531], [8.848, 3.365, 5.422], [3.258, 7.237, 16.098], [4.233, 8.568, 7.091], [7.114, 9.602, 10.986], [9.256, 2.871, 9.902], [7.244, 10.468, 6.421], [8.555, 5.945, 5.651], [9.135, 7.288, 6.37], [2.94, 3.854, 12.355], [5.402, 2.392, 9.17], [8.223, 7.359, 7.729], [0.26, 7.228, 6.548], [1.817, 6.752, 6.584], [8.934, 8.699, 5.569], [7.986, 2.224, 10.709], [0.962, 1.373, 23.142], [5.307, 4.86, 19.434], [3.557, 3.123, 22.057], [0.091, 8.354, 19.471], [8.805, 6.623, 22.034], [6.392, 6.593, 19.631], [2.441, 4.872, 21.762], [3.943, 4.903, 17.92], [7.686, 4.874, 21.749], [2.754, 3.222, 18.156], [4.928, 3.127, 23.531], [7.37, 10.117, 23.567], [6.222, 1.371, 23.153], [9.082, 10.263, 19.744], [3.558, 6.625, 22.054], [7.882, 3.111, 18.384], [8.803, 10.123, 22.033], [2.114, 3.12, 23.578], [9.208, 4.776, 17.874], [1.152, 6.6, 19.564], [4.112, 1.668, 17.754], [6.222, 4.873, 23.151], [10.172, 3.122, 23.509], [0.967, 4.87, 23.144], [3.476, 9.868, 15.445], [3.789, 10.003, 19.763], [1.89, 8.629, 18.218], [4.967, 1.379, 21.572], [4.968, 8.373, 21.57], [7.371, 6.623, 23.565], [2.113, 6.623, 23.571], [6.552, 8.377, 17.864], [7.687, 8.372, 21.746], [10.214, 1.376, 21.552], [7.905, 6.596, 16.081], [9.135, 3.098, 19.942], [10.215, 8.377, 21.554], [1.797, 0.921, 18.348], [1.159, 3.169, 19.474], [6.224, 8.37, 23.149], [7.875, 6.594, 18.067], [7.37, 3.124, 23.567], [0.966, 8.374, 23.142], [3.842, 6.837, 19.668], [3.556, 10.126, 22.054], [4.926, 10.126, 23.526], [6.382, 3.127, 19.774], [2.112, 10.124, 23.575], [2.317, 0.697, 16.467], [9.124, 6.56, 19.869], [5.242, 1.382, 19.388], [6.891, 1.38, 18.028], [10.173, 6.624, 23.508], [4.926, 6.624, 23.53], [1.421, 5.008, 17.65], [5.323, 8.387, 19.541], [1.041, 10.056, 20.102], [2.598, 6.656, 18.037], [3.865, 3.14, 19.91], [0.018, 4.905, 19.415], [8.804, 3.124, 22.034], [0.112, 1.344, 19.506], [2.439, 1.375, 21.759], [10.215, 4.871, 21.556], [6.326, 10.126, 19.737], [2.442, 8.377, 21.761], [4.965, 4.878, 21.571], [8.453, 10.43, 16.329], [10.17, 10.129, 23.508], [7.686, 1.372, 21.756], [9.225, 8.304, 17.961], [7.785, 9.99, 18.178], [9.606, 1.826, 17.696], [4.0, 0.644, 12.983], [10.466, 0.368, 10.063], [6.164, 5.26, 14.84], [5.635, 8.146, 12.724], [2.298, 9.955, 19.16], [2.274, 2.634, 16.168], [8.045, 5.215, 11.234], [1.48, 1.491, 12.133], [0.119, 4.09, 15.494], [9.034, 8.499, 14.776], [6.691, 4.734, 17.84], [0.512, 0.414, 15.792], [9.714, 0.753, 16.532], [4.972, 8.085, 14.137], [9.491, 8.42, 11.466]]}, "structure_after_r2SCAN": {"cell_angstrom": [10.5, 10.5, 29.0], "elements": "O O O O O Si Si O O O O O O O Si O O Si O O O Si Si Si Si O O Si O O O Si O Si O O O O O O O Si O O O Si O Si O O Si Si O O Si O Si O O Si Si O O O Si O Si O O Si O Si Hf Hf Hf Hf Hf O O O O Hf O O Hf O Hf Hf Hf O O O O Hf O Hf O O O O O O O O O O O O O O O Hf Hf O Hf O Hf O O O Hf O Hf O O O O Hf O Hf O Hf Hf Hf O O O O O O O O O Hf O Ra O Ra Be Be O O O Ra Ra O O Be O Be", "tags": "1110111100111110000111101000101100000110110110000100000100101100011000012121212121222121221112221112222122112112122122121111221111112122122122111111111111111111", "positions_angstrom": [[0.187, 8.073, 12.298], [2.416, 7.933, 10.807], [2.051, 4.69, 10.205], [6.349, 4.383, 5.903], [6.922, 8.985, 9.418], [1.716, 7.624, 12.263], [1.633, 4.624, 11.763], [6.222, 6.819, 12.178], [3.03, 7.819, 6.256], [0.044, 4.913, 8.634], [7.677, 0.612, 10.728], [8.208, 8.877, 11.96], [5.743, 9.444, 11.739], [5.138, 4.868, 10.961], [1.267, 0.634, 10.965], [4.617, 9.996, 6.424], [5.6, 1.878, 5.91], [1.66, 4.864, 8.69], [2.139, 3.711, 7.658], [1.854, 6.035, 12.531], [8.332, 2.738, 12.162], [3.55, 8.428, 14.741], [2.473, 8.95, 9.545], [7.954, 4.515, 6.168], [6.477, 5.824, 10.947], [3.749, 8.804, 8.605], [10.024, 2.492, 7.589], [2.183, 3.877, 6.037], [6.752, 2.852, 9.895], [4.959, 3.397, 7.983], [8.612, 4.819, 13.755], [8.865, 4.295, 12.29], [3.728, 3.622, 5.607], [8.817, 10.15, 6.304], [9.662, 0.844, 5.572], [1.021, 2.878, 5.442], [1.15, 9.013, 8.602], [2.442, 8.382, 13.493], [6.458, 6.45, 9.454], [2.187, 6.271, 8.095], [0.059, 4.257, 12.021], [4.455, 3.581, 11.657], [5.723, 0.973, 8.382], [9.585, 8.347, 9.906], [2.561, -0.067, 10.319], [6.803, 7.678, 8.455], [1.872, 5.429, 5.628], [10.202, 9.527, 9.086], [5.679, 7.827, 7.286], [5.289, 3.041, 12.885], [5.149, 3.364, 6.355], [10.038, 2.383, 5.962], [9.385, 9.998, 7.805], [8.171, 4.303, 7.783], [5.798, 0.552, 6.8], [4.31, 2.431, 10.402], [9.48, 3.697, 8.531], [8.848, 3.365, 5.422], [3.24, 7.352, 15.899], [4.233, 8.568, 7.091], [7.153, 9.569, 10.935], [9.253, 2.854, 9.876], [7.244, 10.468, 6.421], [8.555, 5.945, 5.651], [9.135, 7.288, 6.37], [2.898, 3.729, 12.265], [5.399, 2.383, 9.165], [8.223, 7.359, 7.729], [0.26, 7.228, 6.548], [1.817, 6.752, 6.584], [8.934, 8.699, 5.569], [7.996, 2.186, 10.681], [1.011, 1.587, 22.844], [5.349, 5.086, 19.141], [3.606, 3.338, 21.76], [0.125, 8.575, 19.18], [8.854, 6.837, 21.736], [6.418, 6.82, 19.341], [2.489, 5.086, 21.464], [3.968, 5.1, 17.646], [7.734, 5.088, 21.452], [2.786, 3.416, 17.876], [4.977, 3.342, 23.233], [7.419, 10.332, 23.27], [6.271, 1.586, 22.856], [9.116, 10.484, 19.444], [3.607, 6.839, 21.757], [7.912, 3.335, 18.107], [8.852, 10.337, 21.735], [2.163, 3.335, 23.281], [9.232, 4.988, 17.606], [1.178, 6.811, 19.316], [4.16, 1.865, 17.474], [6.271, 5.087, 22.853], [10.221, 3.337, 23.211], [1.015, 5.085, 22.846], [3.44, 9.979, 15.255], [3.81, 10.212, 19.468], [1.903, 8.827, 17.95], [5.016, 1.594, 21.274], [5.016, 8.588, 21.273], [7.42, 6.838, 23.267], [2.162, 6.838, 23.273], [6.558, 8.611, 17.584], [7.735, 8.587, 21.449], [10.263, 1.591, 21.255], [7.924, 6.843, 15.836], [9.175, 3.304, 19.654], [10.264, 8.591, 21.256], [1.826, 1.125, 18.062], [1.196, 3.361, 19.207], [6.273, 8.585, 22.851], [7.907, 6.815, 17.763], [7.419, 3.338, 23.269], [1.015, 8.588, 22.844], [3.885, 7.022, 19.412], [3.604, 10.34, 21.756], [4.975, 10.34, 23.228], [6.433, 3.355, 19.504], [2.16, 10.338, 23.277], [2.298, 0.899, 16.184], [9.171, 6.784, 19.581], [5.288, 1.608, 19.094], [6.916, 1.608, 17.749], [10.222, 6.838, 23.211], [4.975, 6.839, 23.233], [1.446, 5.187, 17.429], [5.345, 8.618, 19.244], [1.078, 10.275, 19.831], [2.615, 6.822, 17.813], [3.915, 3.343, 19.62], [0.053, 5.111, 19.125], [8.852, 3.338, 21.736], [0.145, 1.553, 19.215], [2.488, 1.59, 21.461], [10.264, 5.086, 21.258], [6.359, 10.341, 19.46], [2.49, 8.591, 21.463], [5.014, 5.092, 21.274], [8.423, 10.672, 16.046], [10.219, 10.343, 23.21], [7.735, 1.587, 21.458], [9.262, 8.529, 17.664], [7.804, 10.202, 17.877], [9.628, 2.059, 17.396], [4.187, 0.692, 12.9], [10.48, 0.335, 10.095], [6.06, 5.416, 14.726], [5.643, 8.148, 12.617], [2.317, 10.162, 18.869], [2.329, 2.837, 15.906], [7.969, 5.136, 11.181], [1.415, 1.318, 12.316], [0.118, 4.195, 15.314], [9.305, 8.693, 14.676], [6.709, 4.946, 17.55], [0.492, 0.626, 15.535], [9.684, 0.984, 16.241], [4.968, 8.19, 14.004], [9.488, 8.314, 11.389]]}, "run_times": ["melt and quench of 2 cells with the learned potential PET-MAD, 64 runs (160 atoms): 2,158 to 6,108 s each on 4 vCPUs (AMD EPYC, Intel Xeon).", "r²SCAN relaxation, 128 runs (160 atoms): 242 to 1,417 s each on 16 vCPUs (AMD EPYC, Intel Xeon).", "HSE06 single point, 4 runs (160 atoms): 644 to 973 s each on 16 vCPUs (AMD EPYC, Intel Xeon)."]}